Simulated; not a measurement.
{"formula": "HfCo2", "space_group": "Fd-3m", "property": "relaxed structure and ground state", "method": {"name": "optB86b-vdW", "program": "VASP 6.6.1", "in_general": "The crystal is relaxed with density functional theory in VASP, a plane-wave PAW code, using optB86b-vdW, a nonlocal van der Waals functional, with spin. DFT starts from a learned potential's guess (PET-MAD or PET-OMat) where that lies near the starting structure, and from the starting structure too where the guess goes far. A few collinear magnetic orders are tried wherever a moment survives, and the relaxation keeps the starting symmetry unless such an order lowers it. All this is at 0 K, for perfectly ordered crystals, without zero-point energy, spin–orbit coupling or a Hubbard U. VASP gives the energies, forces and stresses, and our own optimiser moves the atoms and the cell, with the stress corrected for the finite cutoff.", "caveats": ["This functional's exchange is a GGA's, which makes a magnetic insulator's gap far too narrow, or closes it. In our test rev-vdW-DF2 gave NiCl₂ 1.0 eV, where HSE06 gave 4.2."]}, "notes": ["This functional's exchange is a GGA's, which makes a magnetic insulator's gap far too narrow, or closes it. In our test rev-vdW-DF2 gave NiCl₂ 1.0 eV, where HSE06 gave 4.2."], "caution": "Some of these results are doubtful; see the notes after them.", "values": {"volume_Å3_per_atom": 13.19, "density_g_per_cm3": 12.43, "formation_energy_eV_per_atom": -0.39, "band_gap_eV": 0.0, "magnetic_order": "ferromagnetic", "net_spin_moment_μB_per_formula_unit": 0.69, "largest_atomic_spin_moment_μB": 0.41}, "structure": {"origin_choice": 2, "cell": {"a": 6.816}, "sites": [["Hf", "8a", 0.125, 0.125, 0.125], ["Co", "16d", 0.5, 0.5, 0.5]], "relaxed_in": "optB86b-vdW", "starting_structure": "a measured one from the Crystallography Open Database", "before_relaxation": {"space_group": "Fd-3m", "origin_choice": 2, "cell": {"a": 6.898}, "sites": [["Hf", "8a", 0.125, 0.125, 0.125], ["Co", "16d", 0.5, 0.5, 0.5]]}}, "measured": ["Measured at an unlisted temperature: a = 6.898 Å (Buschow et al., Journal of the Less-Common Metals 59, 61, 1978; COD 1524140). The relaxed volume is 3.5% smaller."], "notes_on_the_results": {"notes": ["Relaxed HfCo₂: space group Fd-3m, 6 atoms in the primitive cell, 13.19 Å³ per atom, 12.43 g/cm³", "Neighbours: Hf has 12 Co at 2.83 Å and 4 Hf at 2.95 Å. Co has 6 Co at 2.41 Å and 6 Hf at 2.83 Å [icosahedron].", "Formation energy: −0.390 eV per atom, from hcp Hf (space group P6_3/mmc) and ferromagnetic hcp Co (space group P6_3/mmc).", "Magnetism: undecided, since the lowest states are too close to rank with confidence. One has no moments, and the results here are for another, which is ferromagnetic, with a net moment of 0.69 μB per formula unit (μ₀M = 0.203 T). The moments within atomic spheres, whose radii are about 0.4 of each atom's shortest bond and so grow with it, are Hf −0.07, Co 0.41 μB. DFT often gives a metal weak moments that the real one lacks, so these may not be real.", "This is the lowest state found from seven collinear starts. On the structure relaxed from parallel spins, rougher runs with fewer k-points give the states these energies in meV per Co: parallel (0.6 μB on Co), 0; no moments, +0.5. With each relaxed and with the full k-points, the best other state lies 2.4 meV per Co higher.", "Band gap (optB86b-vdW): none, so it is a metal. The density of states at the Fermi level, averaged over about 0.1 eV, is 1.29 per eV per atom. Its spin polarisation is 6%, in favour of the majority spin."]}, "run_times": {"this_calculation": ["VASP, optB86b-vdW single point, 15 runs: from 40 s (6 atoms, 7×7×7 k-mesh, light settings) to 10 min (12 atoms, 256 k-points, spin-polarised, light settings) on 16 vCPUs, summing to 42 min.", "The learned potential PET-OMat, finite-difference Hessian to precondition DFT's relaxation, 2 runs (6 atoms): 8 to 10 s each on 4 vCPUs (AMD EPYC).", "VASP, optB86b-vdW relaxation, 2 runs (6 atoms): 1.9 min (8×8×8 k-mesh, 3 steps) and 17 min (6×6×6 k-mesh, spin-polarised, 2 steps) on 16 vCPUs (AMD EPYC).", "VASP, optB86b-vdW single point with band energies (6 atoms, 8×8×8 k-mesh, bands at 68 k-points, spin-polarised): 2.3 min on 16 vCPUs (AMD EPYC).", "Together these used 17 vCPU-hours."]}}